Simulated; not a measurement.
{"formula": "Y4Ir3Cu", "space_group": "P4/mmm", "property": "magnetic moments under pressure", "method": {"name": "r²SCAN, from cells of slightly less and more volume with the shape and atoms relaxed, at 0 K", "program": "dft", "known_error": "In our tests of r²SCAN on three strongly magnetic metals, the net moment's fall with pressure was within 12% of the measured one in two of them, but three times too small in YFe₂, and in 29 crystals whose d ln m/d ln V was 1 or more, another meta-GGA found no magnetic order in half, and typically differed by a factor of two in the rest."}, "notes": ["The values leave out spin–orbit coupling."], "caution": "The crystal's structure or ground state is in some doubt; see the notes after the results.", "structure": {"cell": {"a": 4.84, "c": 6.877}, "sites": [["Y", "4i", 0, 0.5, 0.2474], ["Ir", "1a", 0, 0, 0], ["Ir", "1b", 0, 0, 0.5], ["Ir", "1c", 0.5, 0.5, 0], ["Cu", "1d", 0.5, 0.5, 0.5]], "relaxed_in": "r²SCAN", "starting_structure": "a calculated one from the Alexandria database"}, "values": {"log_moment_slope_with_log_volume": 3.86, "hydrostatic_bulk_modulus_GPa": 120}, "ground_state": {"method": "r²SCAN", "program": "dft", "energy_above_hull_meV_per_atom": 32, "magnetic_order": "ferromagnetic", "kind_of_order_is_decided_in_this_method": false}, "notes_on_the_results": {"notes": ["With 2% less and more volume (steps of 0.02 in ln V), and the shape and atoms relaxed, in the same magnetic order, the pressure changes by +2.50 and −2.30 GPa, which is a bulk modulus of 120 GPa. Each 1% of volume changes a by 0.34% and c by 0.32%.", "The integral of the spin density's size, which is 0.10 μB per atom, changes by −7.54% when squeezed and by +7.92% when stretched, so d ln m/d ln V is 3.86. The net moment changes by −0.013 and +0.012 μB per formula unit.", "The remaining notes are on the crystal's structure and ground state.", "The magnetic order is undecided, since the lowest states are too close to rank with confidence. DFT often gives a metal weak moments that the real one lacks, so this one's may not be real."]}, "run_times": {"this_property": ["r²SCAN relaxation in a fixed cell, 7 runs (8 atoms, 500 k-points, spin-polarised): from 11 s to 41 s (both of those: 2 steps) on 16 vCPUs, summing to 2.4 min."]}}